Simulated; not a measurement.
{"formula": "NaLi3Pa2Se6", "space_group": "C2/m", "property": "orbital make-up of the electronic states", "method": {"name": "r²SCAN, with Löwdin's projections of the states", "program": "our DFT code", "known_error": "In our tests on 61 crystals, our DFT code and VASP agreed within 0.05 eV on a centre and 1 point on a share nine times in ten, but another choice of orbitals often changes a share by 10 to 60% of itself, and typically moves a centre by 0.1 eV, or by 0.3 for an early metal's d and 0.7 for a metal's p."}, "notes": ["Our DFT code projects the states on free atoms' orbitals, made orthogonal by Löwdin's method, and our own script averages over energy, so counts and shares are approximate.", "A shell's centre is the mean energy of the middle 80% of its filled states, over all its element's atoms, and its marks are the means around their 10% and 90% points. Its count includes its share of the bonds, so a formally empty shell has one too.", "Energies are from the valence-band top, and states are counted down to −12 eV, or −17 for Pa 6d and Se 4p. A shell may have gaps between its marks, so its centre is a mean and needn't be a level. Weight in a distant band can pull a mark far out, and the centre too.", "In reality the 5f states of Pa are much changed by spin–orbit coupling and by correlation, which are left out, so their figures are only a rough guide.", "The shares of the highest filled and the lowest empty state are means over any states that are degenerate with them. Those within 0.3 eV can differ, since a flatter band nearby can outweigh that state.", "The rest of the states lies in shells that aren't named, such as most elements' outer s, or in no orbital, as between the atoms. Most metals' empty p shells aren't projected on, so their neighbours' counts and shares take in part of that weight.", "The d shell of Pa is wide enough to take in part of the neighbours' states, so its weight in the filled states can be too high.", "These states are calculated without spin–orbit coupling, which would split Se 4p.", "The remaining notes are on the crystal's structure and ground state.", "Few compounds of Pa have been made, so a missing competing phase is likelier than usual.", "A partly filled 5f shell has several states in r²SCAN, and a calculation can end in one that is up to 0.1 eV per atom above the lowest, with another gap and another ranking of the magnetic orders.", "r²SCAN puts the filled 5f levels of protactinium too high and the empty ones too low, so the real gap may be much wider than r²SCAN's.", "With spin–orbit coupling a gap in r²SCAN is usually too narrow, so it needn't be nearer the real one than the gap without.", "r²SCAN can choose the wrong magnetic order, or give one to a crystal that really has none."], "caution": "The crystal's structure or ground state is in some doubt; see the notes after the results.", "values": {"filled_shells": {"Pa 6d": {"electrons_per_atom": 2.4, "centre_eV": null, "lower_mark_eV": null, "upper_mark_eV": -2.3}, "Pa 5f": {"electrons_per_atom": 1.8, "centre_eV": -1.02, "lower_mark_eV": -3.1, "upper_mark_eV": 0.0}, "Se 4p": {"electrons_per_atom": 4.7, "centre_eV": -2.97, "lower_mark_eV": -4.4, "upper_mark_eV": -1.7}}, "shares_within_0.3_eV_of_the_valence_band_top_percent": {"Pa 5f": 98, "Se 4p": 1, "Pa 6d": 1}, "shares_within_0.3_eV_of_the_conduction_band_bottom_percent": {"Pa 5f": 75, "Pa 6d": 17, "Se 4p": 4, "the rest": 4}, "shares_of_the_highest_filled_state_percent": {"Pa 5f": 98, "Se 4p": 1, "Pa 6d": 1}, "shares_of_the_lowest_empty_state_percent": {"Pa 5f": 77, "Pa 6d": 17, "Se 4p": 3, "the rest": 3}}, "structure": {"cell": {"a": 17.386, "b": 4.174, "c": 8.183, "beta": 101.97}, "sites": [["Na", "2a", 0, 0, 0], ["Li", "2c", 0, 0, 0.5], ["Li", "4i", 0.3412, 0, 0.164], ["Pa", "4i", 0.3425, 0, 0.6791], ["Se", "4i", 0.1685, 0, 0.5759], ["Se", "4i", 0.1747, 0, 0.0913], ["Se", "4i", 0.5018, 0, 0.7376]], "relaxed_in": "r²SCAN", "starting_structure": "a calculated one from the Alexandria database"}, "ground_state": {"method": "r²SCAN", "program": "our DFT code", "energy_above_hull_meV_per_atom": 42, "magnetic_order": "antiferromagnetic"}, "notes_on_the_results": {"notes": ["Part of Pa 6d lies far down, among the s bands, which pull its lower mark down to −13.1 eV, and can pull its centre too, which comes out at −4.69 eV, so neither is given as a value.", "The remaining notes are on the crystal's structure and ground state.", "The ground state's moments on protactinium are the spins alone, without the orbital moments that spin–orbit coupling brings. The real moments on protactinium, and their order, may be quite different, or they may vanish.", "Against the structure on which the magnetic orders were first compared, the lowest one's relaxation strains the crystal by up to 2.9% and shifts atoms by up to 0.05 Å.", "The ground state's band edges weren't searched for again with spin–orbit coupling, so its gap with that may be too wide."]}, "run_times": {"this_property": ["Our DFT code, r²SCAN single point with density of states (24 atoms, 4×4×4 k-mesh, 7×7×7 k-mesh for the density of states, spin-polarised): 5.1 min on 16 vCPUs (AMD EPYC)."]}}